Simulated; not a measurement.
{"formula": "Hg3(AsO4)Br", "space_group": "P2_13", "property": "phonon spectrum", "method": {"name": "harmonic phonons by finite displacements in r²SCAN", "program": "The DFT code for the forces and phonopy 4.13 for the interpolation, with our own scripts for the force constants and sums", "known_error": "In our tests of r²SCAN on insulators without moments, the highest optical frequency at Γ, without any longitudinal shift, was typically 1.3% from the measured one (91 crystals) and the entropy at 298 K 1.2% (62), with nine in ten within about 6 and 4%, but one soft polar mode was 30% too low."}, "notes": ["The force constants are from frozen waves at 4 distinct wavevectors, on a superlattice that is at least 17 Å across.", "The LO–TO splitting is from Born charges and ε∞ found by perturbation theory with r²SCAN.", "The optical frequencies at Γ are without the shift of the longitudinal modes.", "The sums over the modes are given whether or not the crystal survives to each temperature, and leave out anharmonicity and thermal expansion.", "An instability between the calculated wavevectors could be missed, as could a weak one to a uniform strain.", "The Debye temperature is that of a Debye spectrum with the same mean frequency, and can lie far from the usual one, which rests on the sound waves.", "A negative frequency is an imaginary one.", "The values leave out spin–orbit coupling.", "The remaining notes are on the crystal's structure and ground state.", "The gap in r²SCAN is typically 20 to 30% too narrow, by our tests."], "caution": "Some of these results are doubtful; see the notes after them.", "values": {"has_imaginary_modes": null, "highest_frequency_cm-1": 806, "optical_frequencies_at_gamma_cm-1": [11, 11, 11, 20, 20, 32, 35, 35, 35, 42, 42, 42, 50, 50, 50, 54, 54, 54, 58, 58, 58, 81, 84, 84, 85, 85, 85, 90, 90, 90, 104, 104, 104, 105, 105, 108, 108, 108, 112, 112, 112, 130, 130, 130, 131, 131, 131, 134, 135, 135, 150, 150, 150, 156, 160, 160, 160, 214, 214, 214, 223, 223, 223, 226, 226, 244, 248, 248, 248, 315, 315, 315, 318, 318, 331, 331, 331, 430, 430, 430, 434, 437, 437, 441, 441, 441, 450, 450, 450, 716, 716, 717, 717, 717, 731, 731, 731, 754, 768, 768, 768, 795, 803, 803, 803], "highest_longitudinal_frequency_at_gamma_cm-1": 805, "frequencies_at_zone_boundary_cm-1": {"M": [7, 7, 11, 11, 27, 27, 27, 27, 37, 37, 38, 38, 44, 44, 47, 47, 54, 54, 54, 54, 66, 66, 69, 69, 74, 74, 85, 85, 89, 89, 91, 91, 95, 95, 95, 95, 102, 102, 103, 103, 108, 108, 108, 108, 130, 130, 132, 132, 134, 134, 137, 137, 141, 141, 148, 148, 162, 162, 172, 172, 217, 217, 223, 223, 224, 224, 226, 226, 247, 247, 249, 249, 316, 316, 316, 316, 322, 322, 326, 326, 430, 430, 433, 433, 435, 435, 437, 437, 456, 456, 466, 466, 718, 718, 720, 720, 726, 726, 739, 739, 764, 764, 769, 769, 801, 801, 806, 806], "X": [8, 8, 16, 16, 22, 22, 27, 27, 33, 33, 38, 38, 42, 42, 43, 43, 53, 53, 55, 55, 60, 60, 69, 69, 83, 83, 85, 85, 87, 87, 88, 88, 95, 95, 100, 100, 104, 104, 105, 105, 111, 111, 114, 114, 129, 129, 130, 130, 130, 130, 140, 140, 146, 146, 148, 148, 157, 157, 170, 170, 217, 217, 219, 219, 225, 225, 226, 226, 245, 245, 249, 249, 315, 315, 317, 317, 324, 324, 331, 331, 430, 430, 433, 433, 436, 436, 439, 439, 448, 448, 467, 467, 716, 716, 719, 719, 723, 723, 742, 742, 763, 763, 768, 768, 799, 799, 805, 805], "R": [14, 14, 14, 14, 20, 20, 20, 20, 41, 41, 41, 41, 50, 50, 50, 50, 53, 53, 53, 53, 69, 69, 69, 69, 77, 77, 77, 77, 88, 88, 88, 88, 98, 98, 98, 98, 102, 102, 102, 102, 106, 106, 106, 106, 131, 131, 131, 131, 135, 135, 135, 135, 140, 140, 140, 140, 170, 170, 170, 170, 220, 220, 220, 220, 226, 226, 226, 226, 250, 250, 250, 250, 316, 316, 316, 316, 321, 321, 321, 321, 432, 432, 432, 432, 434, 434, 434, 434, 464, 464, 464, 464, 717, 717, 717, 717, 733, 733, 733, 733, 767, 767, 767, 767, 806, 806, 806, 806]}, "dispersion_cm-1": {"(ζ, 0, 0)": {"ζ = 0": [0, 0, 0, 11, 11, 16, 20, 20, 31, 35, 35, 35, 42, 42, 42, 50, 50, 50, 55, 55, 55, 58, 58, 61, 81, "…", 767, 767, 768, 795, 803, 803, 805], "ζ = 1/4*": [2, 9, 11, 17, 17, 19, 22, 27, 33, 34, 37, 38, 39, 41, 43, "…", 769, 797, 801, 804, 805], "ζ = 1/2": [8, 8, 16, 16, 22, 22, 27, 27, 33, 33, 38, 38, 42, 42, 43, 43, 53, 53, 55, 55, 60, 60, 69, 69, 83, 83, 85, 85, 87, 87, "…", 742, 742, 763, 763, 768, 768, 799, 799, 805, 805]}, "(ζ, ζ, 0)": {"ζ = 0": [0, 0, 0, 11, 11, 16, 20, 20, 31, 35, 35, 35, 42, 42, 42, 50, 50, 50, 55, 55, 55, 58, 58, 61, 81, "…", 767, 767, 768, 795, 803, 803, 805], "ζ = 1/4*": [-3, 7, 10, 13, 21, 24, 25, 29, 32, 36, 37, 38, 42, 43, 45, "…", 769, 798, 801, 804, 805], "ζ = 1/2": [7, 7, 11, 11, 27, 27, 27, 27, 37, 37, 38, 38, 44, 44, 47, 47, 54, 54, 54, 54, 66, 66, 69, 69, 74, 74, 85, 85, 89, 89, 91, 91, "…", 739, 739, 764, 764, 769, 769, 801, 801, 806, 806]}, "(ζ, ζ, ζ)": {"ζ = 0": [0, 0, 0, 11, 11, 16, 20, 20, 31, 35, 35, 35, 42, 42, 42, 50, 50, 50, 55, 55, 55, 58, 58, 61, 81, "…", 767, 767, 768, 795, 803, 803, 805], "ζ = 1/4*": [5, 6, 13, 14, 20, 23, 25, 30, 35, 37, 38, 39, 41, 43, 47, "…", 769, 799, 802, 805, 805], "ζ = 1/2": [15, 15, 15, 15, 20, 20, 20, 20, 41, 41, 41, 41, 50, 50, 50, 50, 53, 53, 53, 53, 69, 69, 69, 69, 77, 77, 77, 77, 88, 88, 88, 88, 98, 98, 98, 98, 102, 102, 102, 102, 106, 106, 106, 106, 131, 131, 131, 131, 135, 135, 135, 135, 140, 140, 140, 140, 170, 170, 170, 170, "…", 464, 464, 464, 464, 717, 717, 717, 717, 733, 733, 733, 733, 767, 767, 767, 767, 806, 806, 806, 806]}}, "density_of_states": {"bin_width_cm-1": 50, "percent_of_modes": [15, 18, 19, 4, 11, 0, 7, 0, 8, 3, 0, 0, 0, 0, 7, 4, 3]}, "mean_frequency_cm-1": 258, "mean_frequency_by_element_cm-1": {"Hg": 75, "As": 309, "O": 423, "Br": 96}, "debye_temperature_of_the_mean_frequency_K": 495, "widest_gap_cm-1": 242, "branch_groups": [{"branches": 44, "range_cm-1": [0, 118], "kinetic_energy_percent": {"Hg": 68, "Br": 25}}, {"branches": 16, "range_cm-1": [128, 172], "kinetic_energy_percent": {"O": 35, "Hg": 32, "As": 27}}, {"branches": 8, "range_cm-1": [214, 227], "kinetic_energy_percent": {"O": 86}}, {"branches": 4, "range_cm-1": [244, 250], "kinetic_energy_percent": {"O": 65, "As": 24, "Hg": 12}}, {"branches": 8, "range_cm-1": [314, 335], "kinetic_energy_percent": {"O": 85, "As": 14}}, {"branches": 12, "range_cm-1": [429, 474], "kinetic_energy_percent": {"O": 90}}, {"branches": 12, "range_cm-1": [716, 769], "kinetic_energy_percent": {"O": 85, "As": 15}}, {"branches": 4, "range_cm-1": [795, 806], "kinetic_energy_percent": {"O": 84, "As": 15}}], "zero_point_energy_meV_per_atom": 48.0, "vibrational_free_energy_meV_per_atom": {"50 K": 46, "100 K": 40, "200 K": 18, "298 K": -14, "600 K": -149, "1000 K": -385}, "vibrational_entropy_J_per_K_mol_atoms": {"50 K": 7.8, "100 K": 15.5, "200 K": 26.7, "298 K": 34.6, "600 K": 50.3, "1000 K": 62.6}, "isochoric_heat_capacity_J_per_K_mol_atoms": {"50 K": 8.7, "100 K": 13.7, "200 K": 18.5, "298 K": 20.9, "600 K": 23.6, "1000 K": 24.4}, "isochoric_specific_heat_at_298_K_J_per_g_K": 0.229, "mean_on_site_force_constant_N_per_m": {"Hg": 107, "As": 685, "O": 220, "Br": 48}, "rms_displacement_along_one_axis_at_298_K_Å": null, "rms_displacement_along_one_axis_at_0_K_Å": null}, "structure": {"cell": {"a": 8.528}, "sites": [["Hg", "12b", 0.058, 0.3984, 0.3573], ["As", "4a", 0.4826, 0.4826, 0.4826], ["O", "4a", 0.3689, 0.3689, 0.3689], ["O", "12b", 0.1034, 0.125, 0.3981], ["Br", "4a", 0.7393, 0.7393, 0.7393]], "relaxed_in": "r²SCAN", "starting_structure": "a measured one from the Crystallography Open Database"}, "ground_state": {"method": "r²SCAN", "program": "dft", "energy_above_hull_meV_per_atom": 0, "magnetic_order": "none"}, "notes_on_the_results": {"notes": ["No mode is imaginary at the wavevectors that were calculated. Between them the interpolation dips to 6i cm⁻¹ in a few modes, which is probably its own error.", "The zone's boundary is listed only where a wave doubles the cell. The softest mode there has 96% of its kinetic energy on Hg. Hg moves furthest.", "The displacements are unsettled and may be far off, and the sums at 50 to 200 K are less sure than the rest, since they rest on the longest waves, which the interpolation makes too soft.", "A mode at Γ or on the zone's boundary is too soft, beside the calculation's noise, to be sure of its frequency or that it's real.", "The dispersion's lines are in the reciprocal axes of the conventional cell, and run from Γ up to the wave that doubles the primitive cell. A point with * is interpolated, which is least sure for the lowest branches, and can make a real mode imaginary. At ζ = 0 the longitudinal modes have their shift for that direction. Here the interpolation may well make the lowest modes too soft. Only the lowest and the highest modes are listed, and … stands for the rest."]}, "run_times": {"this_property": ["r²SCAN single point (36 atoms, 4×4×4 k-mesh): 94 s on 4 vCPUs (Intel Xeon).", "r²SCAN single point, 81 runs: from 21 s (36 atoms, 4×4×4 k-mesh) to 6.5 min (72 atoms, 32 k-points) on 16 vCPUs, summing to 3.5 h.", "r²SCAN DFPT permittivity and Born charges with their ground state (36 atoms, 32 k-points, further k-points of its own for the field's response): 57 s on 16 vCPUs (Intel Xeon).", "phonopy, phonon spectrum and thermal properties from given force constants (36 atoms): 8 s on 4 vCPUs (Intel Xeon).", "phonopy, phonon density of states from given force constants (36 atoms): 2 s on 4 vCPUs (Intel Xeon).", "phonopy, phonon dispersion from given force constants (36 atoms): 2 s on 4 vCPUs (Intel Xeon).", "Together these used 57 vCPU-hours."]}}